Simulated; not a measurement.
{"formula": "YbMn2Si2", "space_group": "I4/mmm", "property": "plasma frequency and Fermi velocity", "method": {"name": "r²SCAN", "program": "The DFT code and BoltzTraP2 26.3.1", "known_error": "In our tests on 28 metals, its plasma frequencies missed the measured ones by 13% in the median and were mostly too high, most of all in the magnets Fe and FeSn, at 1.7 and 2.6 times the measured."}, "notes": ["BoltzTraP2 interpolated the bands from 556 irreducible k-points. The sums over the Fermi surface are at 300 K, without spin–orbit coupling. The plasma frequency is Drude's, unscreened. All electrons are taken to have one mean free path λ, which isn't calculated. Correlations that make electrons heavier are left out.", "These are the figures of the magnetic order that is given, and can change much with that order.", "The remaining notes are on the crystal's structure and ground state.", "r²SCAN binds trivalent Yb too weakly, by about 0.6 eV for each Yb atom beyond its usual error, and divalent YbCl₂ by 0.4, in our tests against measurement. It also puts Yb's filled 4f levels too high, which narrows the gap of a compound of divalent Yb or closes it.", "r²SCAN can give a metal moments that are too large, or that the real one lacks, and can choose the wrong order.", "r²SCAN's large moments on Mn made several metals' volumes over 5% too large in our tests."], "caution": "The crystal's structure or ground state is in some doubt; see the notes after the results.", "structure": {"cell": {"a": 4.003, "c": 10.434}, "sites": [["Yb", "2a", 0, 0, 0], ["Mn", "4d", 0, 0.5, 0.25], ["Si", "4e", 0, 0, 0.3857]], "relaxed_in": "r²SCAN", "starting_structure": "a calculated one from the Materials Project"}, "values": {"plasma_frequency_eV": 1.88, "rms_fermi_velocity_1e5_m_per_s": 2.04, "resistivity_times_mean_free_path_1e-16_ohm_m2": 29.3, "lowest_plasma_frequency_eV": 1.84, "highest_plasma_frequency_eV": 1.91, "resistivity_times_mean_free_path_along_best_axis_1e-16_ohm_m2": 28.9, "resistivity_times_mean_free_path_along_worst_axis_1e-16_ohm_m2": 30.0}, "ground_state": {"method": "r²SCAN", "program": "dft", "energy_above_hull_meV_per_atom": 0, "magnetic_order": "antiferromagnetic"}, "notes_on_the_results": {"notes": ["The plasma frequency is 1.91 eV in the ab plane and 1.84 along c, with a root mean square of 1.88. On their own k-mesh, these sums have 0.55 states per eV and atom at the Fermi level.", "The resistivity times λ is 28.9 × 10⁻¹⁶ Ω m² in the ab plane and 30.0 along c, with a harmonic mean of 29.3.", "The remaining notes are on the crystal's structure and ground state.", "Spin–orbit coupling takes the ground state's density of states at the Fermi level from 0.56 to 0.90 per eV per atom. So large a change may come from a sharp peak, and is then unreliable."]}, "run_times": {"this_property": ["r²SCAN single point with band energies (5 atoms, 1,125 k-points, bands at 89 k-points, spin-polarised): 85 s on 4 vCPUs (AMD EPYC).", "r²SCAN single point with band energies, 4 runs (5 atoms, 1,125 k-points, spin-polarised): from 32 s (bands at 264 k-points) to 47 s (bands at 320 k-points) on 16 vCPUs (AMD EPYC), summing to 2.6 min.", "BoltzTraP2, band interpolation and Boltzmann transport, 3 runs (5 atoms, 20 bands): from 10 s (89 irreducible k-points) to 18 s (556 irreducible k-points) on 4 vCPUs (AMD EPYC), summing to 42 s.", "Together these used 51 vCPU-minutes."]}}